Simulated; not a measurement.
{"formula": "TlY(SO4)2", "space_group": "P-3m1", "property": "orbital make-up of the electronic states", "method": {"name": "r²SCAN, with Löwdin's projections of the states", "program": "our DFT code", "known_error": "In our tests on 61 crystals, our DFT code and VASP agreed within 0.05 eV on a centre and 1 point on a share nine times in ten, but another choice of orbitals often changes a share by 10 to 60% of itself, and typically moves a centre by 0.1 eV, or by 0.3 for an early metal's d and 0.7 for a metal's p."}, "notes": ["Our DFT code projects the states on free atoms' orbitals, made orthogonal by Löwdin's method, and our own script averages over energy, so counts and shares are approximate.", "A shell's centre is the mean energy of the middle 80% of its filled states, over all its element's atoms, and its marks are the means around their 10% and 90% points. Its count includes its share of the bonds, so a formally empty shell has one too.", "What a shell has below the lowest energy that is counted, as in the 2s bands of N, O and F, is left out, so its count can be short.", "Energies are from the valence-band top, and states are counted down to −12 eV, or −17 for Tl 6s. A shell may have gaps between its marks, so its centre is a mean and needn't be a level. Weight in a distant band can pull a mark far out, and the centre too.", "The shares of the highest filled and the lowest empty state are means over any states that are degenerate with them. Those within 0.3 eV can differ, since a flatter band nearby can outweigh that state.", "The rest of the states lies in shells that aren't named, such as most elements' outer s, or in no orbital, as between the atoms. Most metals' empty p shells aren't projected on, so their neighbours' counts and shares take in part of that weight.", "The d shell of Y is wide enough to take in part of the neighbours' states, so its weight in the filled states can be too high.", "These states are calculated without spin–orbit coupling, which would split Tl 6p.", "The remaining notes are on the crystal's structure and ground state.", "The gap in r²SCAN is typically 20 to 30% too narrow, by our tests.", "With spin–orbit coupling a gap in r²SCAN is usually too narrow, so it needn't be nearer the real one than the gap without."], "caution": "The crystal's structure or ground state is in some doubt; see the notes after the results.", "structure": {"cell": {"a": 5.437, "c": 8.027}, "sites": [["Tl", "1a", 0, 0, 0], ["Y", "1b", 0, 0, 0.5], ["S", "2d", "1/3", "2/3", 0.2627], ["O", "2d", "1/3", "2/3", 0.0826], ["O", "6i", 0.186, 0.814, 0.3293]], "relaxed_in": "r²SCAN", "starting_structure": "a calculated one, made by putting other elements into a structure from the Materials Project or the Crystallography Open Database and relaxing it with the learned potential PET-OMat"}, "values": {"filled_shells": {"Tl 6s": {"electrons_per_atom": 2.0, "centre_eV": -1.77, "lower_mark_eV": -3.7, "upper_mark_eV": -0.6}, "Tl 6p": {"electrons_per_atom": 0.4, "centre_eV": -3.06, "lower_mark_eV": -7.2, "upper_mark_eV": -1.5}, "Y 4d": {"electrons_per_atom": 1.2, "centre_eV": -4.19, "lower_mark_eV": -8.5, "upper_mark_eV": -0.7}, "S 3p": {"electrons_per_atom": 1.2, "centre_eV": -5.94, "lower_mark_eV": -6.7, "upper_mark_eV": -3.7}, "O 2p": {"electrons_per_atom": 4.9, "centre_eV": -2.59, "lower_mark_eV": -6.6, "upper_mark_eV": -0.2}}, "shares_within_0.3_eV_of_the_valence_band_top_percent": {"O 2p": 98, "the rest": 1}, "shares_within_0.3_eV_of_the_conduction_band_bottom_percent": {"Tl 6p": 46, "Y 4d": 27, "S 3p": 7, "O 2p": 3, "the rest": 16}, "shares_of_the_highest_filled_state_percent": {"O 2p": 98, "Y 4d": 1, "the rest": 1}, "shares_of_the_lowest_empty_state_percent": {"Tl 6p": 46, "Y 4d": 26, "S 3p": 8, "O 2p": 1, "the rest": 19}}, "ground_state": {"method": "r²SCAN", "program": "our DFT code", "energy_above_hull_meV_per_atom": 23, "magnetic_order": "none"}, "notes_on_the_results": {"notes": ["The remaining notes are on the crystal's structure and ground state.", "The crystal lies 23 meV per atom above another structure of this formula, one built by analogy with a form of TlBiS₂O₈, in space group C2/c."]}, "run_times": {"this_property": ["Our DFT code, r²SCAN single point with density of states (12 atoms, 108 k-points, 1,008-point k-mesh for the density of states): 11 s on 16 vCPUs (Intel Xeon)."]}}